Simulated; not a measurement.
{"material": "amorphous Be₀.₇In₀.₃O₁.₁₅ on Si", "family": "amorphous insulators on silicon, germanium and other cubic channels", "design": {"channel": "Si", "host": "Be", "guest": "In", "share": 0.3, "nitrogen": 0}, "what": "one periodic stack of amorphous Be₀.₇In₀.₃O₁.₁₅ and Si(001), with two interfaces", "formula": "Be51In22O100Si88", "method": "A stack is periodic, with two abrupt interfaces on Si(001), and has no native oxide, interlayer, hydrogen or fixed charge. The insulator has just enough extra anions to take the electrons of the faces' cut bonds. The insulator was melted and quenched between the faces by the learned potential PET-MAD, with every mass set to 25 u, under restraints that keep the channel whole, its back bonds free of anions, the anions apart and the film unpolarised. Then r²SCAN relaxed it for up to about eight steps at one k-point, with the channel's inner planes held, and lined up the two sides by the potentials at their atoms. The insulator's edges are medians over 6 cells of the glass alone, which PET-MAD quenched and r²SCAN relaxed. They are from PBE0 with 1/ε∞ of exact exchange, in one snapshot of PET-MAD's zero-point and 300 K vibrations. The channel's edges are HSE06's at r²SCAN's lattice, with the valence edge raised as spin–orbit coupling raises r²SCAN's. The code is our DFT code, but for the channel's lattice and spin–orbit shift and the glass's ε∞, which are VASP's.", "check_against_measurements": {"summary": "This method failed its check, against internal photoemission from one group on 12 channels and photoemission from seven groups on silicon. Between channels, a change in the insulator's conduction edge over the channel's valence edge was 0.68 eV off (root mean square), where 0.5 was allowed and predicting no change gives 0.70. A change of insulator was 0.69 eV off for electrons, against 0.64, and 0.87 for holes, against 0.92. Without silica, both were about twice as far off as predicting no change. Against internal photoemission, the conduction edges of insulators other than silica lay 0.5 eV too low on silicon, on average, and 0.5 eV too high on germanium. Barriers for holes were 0.7 eV too high on average, and Al₂O₃'s and HfO₂'s on silicon 0.9 to 2.3 eV too high. Nine of the alloy channels weren't compared, SiGe among them. The channel's gap, which the barrier for electrons subtracts, is unchecked, as are the density, the permittivity and the bonds.", "properties": {}}, "caveats": ["The potential feels no long-range field, and it sets where the ions near the interface end up, and so the interface's dipole. Melting eight pairs again in r²SCAN moved their mean barriers by up to 0.7 eV, and the standard errors leave that out.", "A stack has a gap if r²SCAN gives it over 0.3 eV at its one k-point. The others are averaged in, and the mean is unsound if they are the majority.", "By our own rule, a cell is partly crystallised if its cations' strongest Bragg peak is over half a perfect crystal's. Glassy ones have 0.15 to 0.4 of it, and some lie between.", "The hybrid's gaps of these glasses can miss those of real films by about 2 eV either way. Silica's is 9.9 eV against a measured 8.9 (Afanas'ev and Stesmans, 2000)."], "this_stack": {"electron_barrier_ev": null, "hole_barrier_ev": null, "r2scan_gap_at_one_k_point_ev": 0.049}, "mean_of_all_stacks": {"electron_barrier_ev": null, "hole_barrier_ev": null, "percent_with_a_gap": 0.0}, "partly_crystallised": false, "strongest_bragg_peak_of_the_cations": 0.177, "mean_atom_of_the_channel_faces": {"bonds_to_insulator_anions": 2.125, "bonds_to_insulator_cations": 0.0, "bonds_along_the_face": 0.0, "share_with_under_four_bonds": 0.062}, "largest_force_left_ev_angstrom": 0.115, "quench_ps": 14.7, "structure_from_learned_potential": {"lattice_angstrom": [[10.88, 0.0, 0.0], [0.0, 10.88, 0.0], [0.0, 0.0, 31.69]], "sites_fractional": [["Si", 0.0416, 0.0149, 0.4332], ["Si", 0.2532, 0.231, 0.4351], ["Si", 0.9674, 0.4692, 0.4285], ["Si", 0.2654, 0.7432, 0.43], ["Si", 0.4569, 0.9636, 0.431], ["Si", 0.7727, 0.2479, 0.4326], ["Si", 0.471, 0.4625, 0.4308], ["Si", 0.7559, 0.7462, 0.4252], ["Si", 0.1271, 0.3654, 0.3906], ["Si", 0.3695, 0.1158, 0.3864], ["Si", 0.1277, 0.8631, 0.3882], ["Si", 0.3782, 0.6126, 0.386], ["Si", 0.6234, 0.3592, 0.3904], ["Si", 0.8825, 0.1106, 0.3895], ["Si", 0.6193, 0.8732, 0.3884], ["Si", 0.8747, 0.617, 0.3836], ["Si", 0.9998, 0.2459, 0.3453], ["Si", 0.2449, 0.9942, 0.3434], ["Si", 0.9999, 0.7468, 0.3436], ["Si", 0.2444, 0.4944, 0.3446], ["Si", 0.498, 0.243, 0.3447], ["Si", 0.7471, 0.9983, 0.3454], ["Si", 0.4989, 0.7467, 0.3441], ["Si", 0.7426, 0.4917, 0.3444], ["Si", 0.125, 0.125, 0.3004], ["Si", 0.375, 0.375, 0.3004], ["Si", 0.125, 0.625, 0.3004], ["Si", 0.375, 0.875, 0.3004], ["Si", 0.625, 0.125, 0.3004], ["Si", 0.875, 0.375, 0.3004], ["Si", 0.625, 0.625, 0.3004], ["Si", 0.875, 0.875, 0.3004], ["Si", 0.0, 0.0, 0.2575], ["Si", 0.25, 0.25, 0.2575], ["Si", 0.0, 0.5, 0.2575], ["Si", 0.25, 0.75, 0.2575], ["Si", 0.5, 0.0, 0.2575], ["Si", 0.75, 0.25, 0.2575], ["Si", 0.5, 0.5, 0.2575], ["Si", 0.75, 0.75, 0.2575], ["Si", 0.125, 0.375, 0.2146], ["Si", 0.375, 0.125, 0.2146], ["Si", 0.125, 0.875, 0.2146], ["Si", 0.375, 0.625, 0.2146], ["Si", 0.625, 0.375, 0.2146], ["Si", 0.875, 0.125, 0.2146], ["Si", 0.625, 0.875, 0.2146], ["Si", 0.875, 0.625, 0.2146], ["Si", 0.0, 0.25, 0.1717], ["Si", 0.25, 0.0, 0.1717], ["Si", 0.0, 0.75, 0.1717], ["Si", 0.25, 0.5, 0.1717], ["Si", 0.5, 0.25, 0.1717], ["Si", 0.75, 0.0, 0.1717], ["Si", 0.5, 0.75, 0.1717], ["Si", 0.75, 0.5, 0.1717], ["Si", 0.125, 0.125, 0.1287], ["Si", 0.375, 0.375, 0.1287], ["Si", 0.125, 0.625, 0.1287], ["Si", 0.375, 0.875, 0.1287], ["Si", 0.625, 0.125, 0.1287], ["Si", 0.875, 0.375, 0.1287], ["Si", 0.625, 0.625, 0.1287], ["Si", 0.875, 0.875, 0.1287], ["Si", 0.9951, 0.0052, 0.0859], ["Si", 0.2422, 0.2554, 0.0833], ["Si", 0.0058, 0.49, 0.0848], ["Si", 0.2494, 0.7529, 0.0863], ["Si", 0.5043, 0.9971, 0.0886], ["Si", 0.7506, 0.2547, 0.0861], ["Si", 0.4986, 0.5065, 0.0838], ["Si", 0.7493, 0.7497, 0.086], ["Si", 0.1144, 0.3693, 0.0319], ["Si", 0.3796, 0.1247, 0.0499], ["Si", 0.124, 0.8816, 0.045], ["Si", 0.3783, 0.6406, 0.0405], ["Si", 0.6293, 0.3833, 0.0424], ["Si", 0.8904, 0.1483, 0.0444], ["Si", 0.6345, 0.8851, 0.0425], ["Si", 0.8764, 0.6173, 0.0468], ["Si", 0.9985, 0.3431, 0.9598], ["Si", 0.2621, 0.0025, 0.0057], ["Si", 0.0169, 0.7305, 0.0074], ["Si", 0.2337, 0.5323, 0.9992], ["Si", 0.5156, 0.2322, 0.0074], ["Si", 0.7431, 0.0503, 0.0037], ["Si", 0.4719, 0.8043, 0.9973], ["Si", 0.7703, 0.4911, 0.9978], ["O", 0.9826, 0.7989, 0.8665], ["In", 0.0873, 0.7085, 0.642], ["O", 0.9813, 0.8812, 0.6612], ["Be", 0.3344, 0.423, 0.662], ["In", 0.7096, 0.1075, 0.7528], ["O", 0.8265, 0.271, 0.8762], ["In", 0.3608, 0.3652, 0.5146], ["In", 0.4812, 0.3454, 0.9129], ["O", 0.7505, 0.7521, 0.829], ["O", 0.1334, 0.9799, 0.9038], ["Be", 0.6357, 0.7149, 0.6463], ["O", 0.5022, 0.5033, 0.4801], ["O", 0.3468, 0.8167, 0.8733], ["O", 0.6358, 0.6552, 0.53], ["O", 0.4745, 0.0339, 0.4765], ["Be", 0.857, 0.8219, 0.6382], ["O", 0.8643, 0.3653, 0.441], ["O", 0.754, 0.8415, 0.9011], ["O", 0.6463, 0.6312, 0.6077], ["Be", 0.8861, 0.9559, 0.5624], ["O", 0.0062, 0.2085, 0.937], ["O", 0.6301, 0.538, 0.6967], ["Be", 0.7056, 0.294, 0.8994], ["O", 0.887, 0.8414, 0.5312], ["O", 0.5124, 0.743, 0.6682], ["Be", 0.7856, 0.2459, 0.8247], ["Be", 0.9098, 0.2872, 0.7683], ["In", 0.1283, 0.6202, 0.7696], ["Be", 0.4844, 0.8974, 0.6707], ["In", 0.8257, 0.3029, 0.665], ["O", 0.943, 0.7637, 0.963], ["O", 0.4168, 0.6699, 0.571], ["Be", 0.0519, 0.8213, 0.8208], ["O", 0.9168, 0.7021, 0.6124], ["Be", 0.6974, 0.8569, 0.7041], ["Be", 0.9719, 0.0971, 0.8245], ["O", 0.2422, 0.8061, 0.6257], ["O", 0.1345, 0.1286, 0.4343], ["Be", 0.5252, 0.0008, 0.5987], ["O", 0.808, 0.9218, 0.7352], ["Be", 0.1498, 0.5547, 0.4866], ["O", 0.9023, 0.0346, 0.8836], ["O", 0.8339, 0.5088, 0.5777], ["Be", 0.7791, 0.5946, 0.6905], ["O", 0.8044, 0.2901, 0.7306], ["O", 0.8505, 0.8361, 0.4495], ["Be", 0.6979, 0.5598, 0.9095], ["O", 0.6023, 0.1802, 0.6989], ["O", 0.7938, 0.0823, 0.5513], ["Be", 0.1401, 0.3876, 0.7956], ["O", 0.6471, 0.2081, 0.8136], ["O", 0.2216, 0.3001, 0.8222], ["O", 0.4483, 0.2491, 0.8426], ["O", 0.0288, 0.4435, 0.9218], ["O", 0.3644, 0.85, 0.4449], ["O", 0.1942, 0.6284, 0.8952], ["Be", 0.6558, 0.6462, 0.8366], ["O", 0.8314, 0.5069, 0.6546], ["Be", 0.9241, 0.5508, 0.6177], ["Be", 0.5703, 0.4291, 0.6713], ["In", 0.329, 0.7031, 0.6852], ["O", 0.2559, 0.4587, 0.7606], ["O", 0.8708, 0.1508, 0.7942], ["In", 0.357, 0.8521, 0.568], ["O", 0.6594, 0.4224, 0.9094], ["O", 0.8028, 0.913, 0.6034], ["O", 0.6114, 0.1053, 0.613], ["Be", 0.5543, 0.6592, 0.7099], ["In", 0.698, 0.4521, 0.7594], ["O", 0.2407, 0.1839, 0.8952], ["O", 0.0263, 0.0097, 0.5695], ["O", 0.1809, 0.4425, 0.5157], ["Be", 0.3357, 0.3335, 0.8465], ["O", 0.7455, 0.1832, 0.4788], ["O", 0.0051, 0.2747, 0.6426], ["O", 0.4252, 0.4253, 0.5741], ["In", 0.7972, 0.7031, 0.5596], ["O", 0.0703, 0.5003, 0.8172], ["O", 0.3524, 0.9059, 0.6972], ["O", 0.8345, 0.582, 0.736], ["Be", 0.9223, 0.8736, 0.4873], ["O", 0.6069, 0.1964, 0.9012], ["Be", 0.2712, 0.5162, 0.9092], ["Be", 0.6459, 0.0852, 0.6642], ["O", 0.4656, 0.1885, 0.5373], ["O", 0.9359, 0.3204, 0.5284], ["Be", 0.1447, 0.1115, 0.9292], ["Be", 0.835, 0.7554, 0.8682], ["O", 0.6254, 0.1361, 0.9929], ["O", 0.6036, 0.6415, 0.8816], ["O", 0.9956, 0.7718, 0.7764], ["O", 0.0612, 0.5191, 0.6272], ["O", 0.5058, 0.0057, 0.8615], ["O", 0.673, 0.6486, 0.4499], ["Be", 0.0406, 0.4002, 0.5112], ["In", 0.3084, 0.0138, 0.8754], ["O", 0.7193, 0.3094, 0.549], ["O", 0.2958, 0.4959, 0.9558], ["O", 0.8471, 0.5989, 0.8861], ["In", 0.6199, 0.0698, 0.518], ["Be", 0.2642, 0.0313, 0.7068], ["O", 0.0119, 0.513, 0.4763], ["O", 0.8606, 0.3843, 0.9773], ["In", 0.7992, 0.7415, 0.7683], ["Be", 0.0928, 0.3892, 0.6441], ["O", 0.2626, 0.9887, 0.5325], ["Be", 0.5546, 0.1489, 0.8591], ["Be", 0.115, 0.9963, 0.5308], ["Be", 0.3297, 0.8276, 0.8194], ["O", 0.4496, 0.3598, 0.681], ["O", 0.0322, 0.9692, 0.4842], ["O", 0.4201, 0.9524, 0.6253], ["Be", 0.4023, 0.4793, 0.7564], ["O", 0.1192, 0.6322, 0.9876], ["Be", 0.9371, 0.1777, 0.8913], ["Be", 0.2865, 0.9363, 0.648], ["In", 0.9309, 0.4353, 0.857], ["O", 0.5459, 0.7922, 0.9526], ["O", 0.28, 0.2013, 0.4871], ["O", 0.1983, 0.0916, 0.9737], ["O", 0.1477, 0.7005, 0.7083], ["O", 0.1951, 0.0419, 0.6604], ["Be", 0.5558, 0.6499, 0.5685], ["O", 0.6103, 0.5894, 0.7962], ["O", 0.7888, 0.9848, 0.9605], ["O", 0.2108, 0.6688, 0.47], ["Be", 0.8157, 0.2169, 0.5259], ["In", 0.0241, 0.0767, 0.6323], ["Be", 0.2407, 0.7242, 0.866], ["Be", 0.7281, 0.5059, 0.6166], ["O", 0.3484, 0.4371, 0.8793], ["Be", 0.4667, 0.2283, 0.7024], ["O", 0.0272, 0.204, 0.8525], ["O", 0.8293, 0.3765, 0.8036], ["In", 0.5452, 0.8234, 0.8834], ["O", 0.7226, 0.5907, 0.9617], ["O", 0.6206, 0.7628, 0.7392], ["O", 0.6517, 0.3851, 0.6331], ["Be", 0.5285, 0.2874, 0.8049], ["In", 0.7425, 0.7846, 0.9646], ["O", 0.0523, 0.3137, 0.7616], ["Be", 0.3576, 0.0938, 0.5095], ["O", 0.6161, 0.9517, 0.6796], ["In", 0.2046, 0.2797, 0.7265], ["In", 0.0059, 0.9006, 0.7251], ["In", 0.0188, 0.648, 0.9155], ["O", 0.4586, 0.7903, 0.8022], ["Be", 0.1614, 0.2286, 0.8578], ["Be", 0.8323, 0.3914, 0.5515], ["O", 0.5046, 0.3788, 0.7688], ["Be", 0.7568, 0.0552, 0.6037], ["O", 0.3025, 0.9734, 0.8082], ["O", 0.4345, 0.6154, 0.7382], ["O", 0.1522, 0.0135, 0.7422], ["O", 0.2103, 0.3656, 0.6693], ["In", 0.4971, 0.9723, 0.7799], ["Be", 0.8103, 0.9702, 0.9117], ["Be", 0.6033, 0.6034, 0.4872], ["O", 0.7564, 0.7492, 0.6714], ["O", 0.5385, 0.933, 0.5567], ["O", 0.1965, 0.7525, 0.8188], ["O", 0.3594, 0.8985, 0.9864], ["O", 0.3478, 0.157, 0.7193], ["Be", 0.1737, 0.9962, 0.7896], ["O", 0.4337, 0.2866, 0.9707], ["O", 0.345, 0.551, 0.6423], ["Be", 0.5255, 0.6925, 0.7742], ["O", 0.0582, 0.976, 0.8195], ["Be", 0.0206, 0.9455, 0.8774], ["Be", 0.3827, 0.55, 0.5958], ["O", 0.8143, 0.1154, 0.6467], ["O", 0.3633, 0.3614, 0.4435], ["In", 0.5619, 0.2868, 0.585]]}, "structure_after_r2scan": {"lattice_angstrom": [[10.88, 0.0, 0.0], [0.0, 10.88, 0.0], [0.0, 0.0, 31.69]], "sites_fractional": [["Si", 0.0442, 0.022, 0.4316], ["Si", 0.2551, 0.2389, 0.4338], ["Si", 0.9678, 0.4749, 0.4271], ["Si", 0.2671, 0.7488, 0.4292], ["Si", 0.4574, 0.9706, 0.4307], ["Si", 0.7727, 0.2542, 0.4316], ["Si", 0.4705, 0.4683, 0.4296], ["Si", 0.7587, 0.7469, 0.4245], ["Si", 0.1265, 0.3709, 0.3889], ["Si", 0.3711, 0.1199, 0.3851], ["Si", 0.1277, 0.8666, 0.3878], ["Si", 0.3788, 0.6178, 0.3852], ["Si", 0.6231, 0.3634, 0.3899], ["Si", 0.8818, 0.1146, 0.3892], ["Si", 0.6204, 0.8775, 0.3887], ["Si", 0.8755, 0.6195, 0.3817], ["Si", 0.9999, 0.2474, 0.3451], ["Si", 0.2461, 0.9956, 0.3434], ["Si", 0.0016, 0.7493, 0.3431], ["Si", 0.2464, 0.4973, 0.3441], ["Si", 0.4996, 0.2457, 0.3442], ["Si", 0.7486, 0.9997, 0.3453], ["Si", 0.5011, 0.75, 0.3442], ["Si", 0.7433, 0.4925, 0.344], ["Si", 0.125, 0.125, 0.3004], ["Si", 0.375, 0.375, 0.3004], ["Si", 0.125, 0.625, 0.3004], ["Si", 0.375, 0.875, 0.3004], ["Si", 0.625, 0.125, 0.3004], ["Si", 0.875, 0.375, 0.3004], ["Si", 0.625, 0.625, 0.3004], ["Si", 0.875, 0.875, 0.3004], ["Si", 0.0, 0.0, 0.2575], ["Si", 0.25, 0.25, 0.2575], ["Si", 0.0, 0.5, 0.2575], ["Si", 0.25, 0.75, 0.2575], ["Si", 0.5, 0.0, 0.2575], ["Si", 0.75, 0.25, 0.2575], ["Si", 0.5, 0.5, 0.2575], ["Si", 0.75, 0.75, 0.2575], ["Si", 0.125, 0.375, 0.2146], ["Si", 0.375, 0.125, 0.2146], ["Si", 0.125, 0.875, 0.2146], ["Si", 0.375, 0.625, 0.2146], ["Si", 0.625, 0.375, 0.2146], ["Si", 0.875, 0.125, 0.2146], ["Si", 0.625, 0.875, 0.2146], ["Si", 0.875, 0.625, 0.2146], ["Si", 0.0, 0.25, 0.1717], ["Si", 0.25, 0.0, 0.1717], ["Si", 0.0, 0.75, 0.1717], ["Si", 0.25, 0.5, 0.1717], ["Si", 0.5, 0.25, 0.1717], ["Si", 0.75, 0.0, 0.1717], ["Si", 0.5, 0.75, 0.1717], ["Si", 0.75, 0.5, 0.1717], ["Si", 0.125, 0.125, 0.1287], ["Si", 0.375, 0.375, 0.1287], ["Si", 0.125, 0.625, 0.1287], ["Si", 0.375, 0.875, 0.1287], ["Si", 0.625, 0.125, 0.1287], ["Si", 0.875, 0.375, 0.1287], ["Si", 0.625, 0.625, 0.1287], ["Si", 0.875, 0.875, 0.1287], ["Si", 0.994, 0.0057, 0.0859], ["Si", 0.2404, 0.2574, 0.0831], ["Si", 0.0063, 0.4905, 0.0842], ["Si", 0.2476, 0.7545, 0.0859], ["Si", 0.5005, 0.0007, 0.0888], ["Si", 0.7502, 0.2562, 0.0861], ["Si", 0.4975, 0.5087, 0.0839], ["Si", 0.7487, 0.7507, 0.0856], ["Si", 0.1178, 0.3757, 0.0298], ["Si", 0.3768, 0.1277, 0.0494], ["Si", 0.1236, 0.8852, 0.0441], ["Si", 0.3766, 0.6429, 0.0397], ["Si", 0.6301, 0.3875, 0.0425], ["Si", 0.8874, 0.1475, 0.0436], ["Si", 0.6306, 0.8869, 0.0428], ["Si", 0.8779, 0.6199, 0.0465], ["Si", 0.9953, 0.3475, 0.9591], ["Si", 0.2609, 0.0067, 0.0045], ["Si", 0.0177, 0.7338, 0.0068], ["Si", 0.2354, 0.5372, 0.997], ["Si", 0.5148, 0.2371, 0.0086], ["Si", 0.7355, 0.0515, 0.0047], ["Si", 0.4684, 0.8067, 0.9984], ["Si", 0.7708, 0.496, 0.9975], ["O", 0.9741, 0.8121, 0.8642], ["In", 0.0812, 0.7343, 0.641], ["O", 0.9769, 0.8983, 0.6612], ["Be", 0.3354, 0.4443, 0.6583], ["In", 0.7079, 0.1278, 0.7506], ["O", 0.816, 0.2807, 0.8718], ["In", 0.3594, 0.377, 0.5136], ["In", 0.4793, 0.3783, 0.9196], ["O", 0.7448, 0.7511, 0.8272], ["O", 0.117, 0.9872, 0.9039], ["Be", 0.6309, 0.7335, 0.6452], ["O", 0.5005, 0.5098, 0.4788], ["O", 0.3362, 0.8186, 0.872], ["O", 0.6298, 0.6735, 0.5275], ["O", 0.4733, 0.0435, 0.4757], ["Be", 0.852, 0.8433, 0.6377], ["O", 0.8662, 0.3702, 0.4388], ["O", 0.7451, 0.8462, 0.9003], ["O", 0.6413, 0.6527, 0.6056], ["Be", 0.8789, 0.9805, 0.5615], ["O", 0.0011, 0.2147, 0.9346], ["O", 0.6282, 0.5544, 0.6942], ["Be", 0.6958, 0.3054, 0.8956], ["O", 0.8688, 0.8707, 0.5288], ["O", 0.5082, 0.761, 0.6676], ["Be", 0.7858, 0.2711, 0.8195], ["Be", 0.9132, 0.3077, 0.7645], ["In", 0.1174, 0.6347, 0.7672], ["Be", 0.4761, 0.9124, 0.6708], ["In", 0.8336, 0.326, 0.6608], ["O", 0.94, 0.7701, 0.9632], ["O", 0.4117, 0.6881, 0.5679], ["Be", 0.0437, 0.839, 0.8186], ["O", 0.9118, 0.7264, 0.6097], ["Be", 0.6892, 0.875, 0.7042], ["Be", 0.9727, 0.1136, 0.8183], ["O", 0.2371, 0.8283, 0.6234], ["O", 0.1369, 0.1359, 0.4317], ["Be", 0.526, 0.0178, 0.5989], ["O", 0.8002, 0.9409, 0.7341], ["Be", 0.1492, 0.5625, 0.4856], ["O", 0.888, 0.0425, 0.8843], ["O", 0.8304, 0.5318, 0.5746], ["Be", 0.7748, 0.6096, 0.6891], ["O", 0.8124, 0.3106, 0.7258], ["O", 0.858, 0.8337, 0.4476], ["Be", 0.701, 0.5698, 0.9086], ["O", 0.5943, 0.2036, 0.7014], ["O", 0.7874, 0.1052, 0.5523], ["Be", 0.1421, 0.4033, 0.794], ["O", 0.6542, 0.2707, 0.7971], ["O", 0.217, 0.3132, 0.8221], ["O", 0.4452, 0.2437, 0.8347], ["O", 0.0251, 0.449, 0.9209], ["O", 0.3656, 0.8564, 0.4435], ["O", 0.1856, 0.6287, 0.8909], ["Be", 0.646, 0.6493, 0.8345], ["O", 0.831, 0.5315, 0.6515], ["Be", 0.9222, 0.5758, 0.6141], ["Be", 0.5713, 0.4466, 0.668], ["In", 0.3235, 0.7191, 0.6838], ["O", 0.246, 0.4775, 0.7588], ["O", 0.8663, 0.1669, 0.7907], ["In", 0.3546, 0.8705, 0.5676], ["O", 0.6597, 0.434, 0.909], ["O", 0.7964, 0.9337, 0.6031], ["O", 0.6083, 0.1246, 0.6159], ["Be", 0.5507, 0.6724, 0.7086], ["In", 0.6988, 0.4571, 0.7587], ["O", 0.2328, 0.1876, 0.8929], ["O", 0.0228, 0.0274, 0.5671], ["O", 0.1787, 0.4518, 0.5151], ["Be", 0.3365, 0.3318, 0.8457], ["O", 0.7444, 0.1934, 0.4781], ["O", 0.0118, 0.3047, 0.6377], ["O", 0.4219, 0.4428, 0.5724], ["In", 0.7868, 0.7306, 0.5591], ["O", 0.0697, 0.5143, 0.8156], ["O", 0.3438, 0.9228, 0.695], ["O", 0.83, 0.5957, 0.7343], ["Be", 0.9185, 0.8871, 0.4857], ["O", 0.5889, 0.2177, 0.9], ["Be", 0.2673, 0.5204, 0.9054], ["Be", 0.6071, 0.1065, 0.6669], ["O", 0.4626, 0.2026, 0.5367], ["O", 0.9304, 0.3362, 0.5277], ["Be", 0.1338, 0.1204, 0.9289], ["Be", 0.828, 0.7616, 0.867], ["O", 0.621, 0.1403, 0.9918], ["O", 0.5994, 0.6452, 0.8802], ["O", 0.9884, 0.7882, 0.7739], ["O", 0.0607, 0.5475, 0.6225], ["O", 0.4914, 0.0114, 0.8663], ["O", 0.6771, 0.647, 0.4487], ["Be", 0.0382, 0.4117, 0.511], ["In", 0.2906, 0.0117, 0.8766], ["O", 0.7126, 0.3315, 0.5463], ["O", 0.2988, 0.5057, 0.9523], ["O", 0.8455, 0.6086, 0.8857], ["In", 0.618, 0.0837, 0.5173], ["Be", 0.2635, 0.0538, 0.7052], ["O", 0.0119, 0.5215, 0.4743], ["O", 0.8565, 0.388, 0.9756], ["In", 0.7952, 0.7556, 0.7667], ["Be", 0.0952, 0.4195, 0.6402], ["O", 0.2599, 0.0035, 0.531], ["Be", 0.517, 0.1554, 0.8663], ["Be", 0.1125, 0.011, 0.5292], ["Be", 0.3241, 0.8358, 0.8177], ["O", 0.4498, 0.379, 0.675], ["O", 0.0316, 0.9791, 0.4823], ["O", 0.4186, 0.97, 0.6246], ["Be", 0.389, 0.4935, 0.7523], ["O", 0.1202, 0.6383, 0.9845], ["Be", 0.9264, 0.1846, 0.8885], ["Be", 0.2824, 0.9553, 0.6467], ["In", 0.9348, 0.4451, 0.8564], ["O", 0.54, 0.7881, 0.9531], ["O", 0.2777, 0.2122, 0.4858], ["O", 0.1985, 0.0946, 0.9714], ["O", 0.1431, 0.7133, 0.7061], ["O", 0.1945, 0.0657, 0.6576], ["Be", 0.5503, 0.6685, 0.5661], ["O", 0.5977, 0.5882, 0.7944], ["O", 0.7796, 0.9883, 0.9605], ["O", 0.2129, 0.675, 0.4691], ["Be", 0.8104, 0.2354, 0.5262], ["In", 0.027, 0.1038, 0.6289], ["Be", 0.23, 0.7275, 0.8624], ["Be", 0.7274, 0.5273, 0.614], ["O", 0.3514, 0.4397, 0.8771], ["Be", 0.4637, 0.2708, 0.7109], ["O", 0.0201, 0.2124, 0.8504], ["O", 0.8452, 0.3968, 0.8006], ["In", 0.5329, 0.8229, 0.886], ["O", 0.7239, 0.5968, 0.9614], ["O", 0.6166, 0.7734, 0.7387], ["O", 0.6552, 0.4047, 0.6301], ["Be", 0.5159, 0.2974, 0.7968], ["In", 0.738, 0.7904, 0.9651], ["O", 0.0541, 0.3266, 0.7597], ["Be", 0.3545, 0.1061, 0.5089], ["O", 0.6038, 0.9722, 0.6817], ["In", 0.1995, 0.2992, 0.7221], ["In", 0.9988, 0.925, 0.7249], ["In", 0.0156, 0.6539, 0.9162], ["O", 0.4556, 0.7989, 0.8022], ["Be", 0.1551, 0.2371, 0.8561], ["Be", 0.8265, 0.413, 0.5492], ["O", 0.4755, 0.3755, 0.7573], ["Be", 0.7561, 0.0767, 0.6057], ["O", 0.2984, 0.9823, 0.8081], ["O", 0.4289, 0.629, 0.7357], ["O", 0.151, 0.0319, 0.7396], ["O", 0.209, 0.395, 0.6671], ["In", 0.4999, 0.989, 0.7882], ["Be", 0.7967, 0.976, 0.9119], ["Be", 0.602, 0.6107, 0.4862], ["O", 0.7499, 0.771, 0.6702], ["O", 0.5386, 0.9503, 0.5569], ["O", 0.1889, 0.7647, 0.816], ["O", 0.3592, 0.9032, 0.9852], ["O", 0.3429, 0.1794, 0.7179], ["Be", 0.1737, 0.0102, 0.7869], ["O", 0.4297, 0.295, 0.9728], ["O", 0.3437, 0.5733, 0.6394], ["Be", 0.519, 0.7013, 0.7732], ["O", 0.0526, 0.9912, 0.8137], ["Be", 0.0012, 0.9515, 0.8805], ["Be", 0.378, 0.5691, 0.5929], ["O", 0.8348, 0.1406, 0.6415], ["O", 0.3606, 0.3686, 0.4411], ["In", 0.5588, 0.3049, 0.5843]]}, "definitions": "The barrier for holes is the channel's valence edge less the insulator's, and that for electrons is the insulator's conduction edge less the channel's. By our own rule, the glass's valence edge passes over one filled level for every 20 anions, which in oxides usually puts it 0.2 to 0.7 eV under the highest, and with nitrogen can put it further. Its conduction edge passes over up to as many empty levels that are spread over fewer than ten atoms.", "notes_on_the_results": {"why_null": "Most of this design's stacks have no gap, so charge can cross their interfaces and pin the line-up. The mean barriers are left null, as are those of each stack with no gap."}, "run_times": ["r²SCAN and HSE06 on the channel's crystal in our DFT code (8 atoms): 26 s on 16 vCPUs (Intel Xeon).", "melt, quench and vibrations of the glass with PET-MAD, 6 runs (142 atoms): 2,126 to 3,503 s each on 4 vCPUs (AMD EPYC, Intel Xeon).", "r²SCAN relaxation of the glass in our DFT code, 6 runs (142 atoms): 213 to 849 s each on 16 vCPUs (AMD EPYC).", "levels of the glass in our DFT code, once with HSE06 and twice with dielectric-dependent PBE0, 6 runs (142 atoms): 196 to 513 s each on 16 vCPUs (AMD EPYC).", "melt and quench of the insulator on the channel with PET-MAD, 10 runs (261 atoms): 742 to 6,594 s each on 16 vCPUs (AMD EPYC, Intel Xeon).", "r²SCAN relaxation of the stack in our DFT code, 10 runs (261 atoms): 170 to 420 s each on 16 vCPUs (AMD EPYC, Intel Xeon)."]}